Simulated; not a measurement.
{"formula": "BaLaPt8B2", "space_group": "P6/mmm", "property": "Bader charges", "method": {"name": "r²SCAN, with Bader's analysis of the density", "program": "our DFT code", "known_error": "In our tests on over 100 crystals, our DFT code's and VASP's mean charges of an element differed by 0.01 e in the median, and by about 0.3 e at most, in perchlorates, where our DFT code's match a calculation with all the electrons."}, "notes": ["Sites are numbered by element in the order of the structure's list, and are given only where an element's atoms differ by 0.05 e or more.", "A Bader charge is not an oxidation state: in a salt it's usually smaller, and in an alloy it also counts how the atoms share the space.", "Our own script averages the atoms' charges, and gives any maximum of the density on a bond between two like atoms of a non-metal or metalloid to those atoms.", "Electrons between the atoms, as in an electride, count as an atom's unless the density has a maximum there.", "The values leave out spin–orbit coupling."], "structure": {"cell": {"a": 5.581, "c": 7.591}, "sites": [["Ba", "1a", 0, 0, 0], ["La", "1b", 0, 0, 0.5], ["Pt", "2c", "1/3", "2/3", 0], ["Pt", "6i", 0.5, 0, 0.3023], ["B", "2d", "1/3", "2/3", 0.5]], "relaxed_in": "r²SCAN", "starting_structure": "a calculated one from the Open Quantum Materials Database"}, "values": {"mean_charges_e": {"Ba": 1.31, "La": 1.75, "Pt": -0.46, "B": 0.31}, "charges_of_unlike_sites_e": {"Pt1": -0.42, "Pt2": -0.48}, "mean_basin_volumes_Å3": {"Ba": 22.5, "La": 18.9, "Pt": 18.8, "B": 6.3}}, "ground_state": {"method": "r²SCAN", "program": "our DFT code", "energy_above_hull_meV_per_atom": 13, "magnetic_order": "none"}, "run_times": {"this_property": ["Our DFT code, r²SCAN single point with Bader charges (12 atoms, 567 k-points): 25 s on 4 vCPUs (AMD EPYC)."]}}